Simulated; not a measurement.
{"formula": "ScZrTaO6", "space_group": "P4_2nm", "property": "Seebeck coefficient against doping and temperature", "of": {"carriers": "electrons"}, "method": {"name": "Boltzmann equation at a constant relaxation time, on HSE06's bands with spin–orbit coupling, as our own script fitted them to its levels and r²SCAN's", "program": "The DFT code and BoltzTraP2 26.3.1", "known_error": "In our only tests with gaps over 1 eV in r²SCAN, on three oxides and TiCoSb, whose gaps reach 2.2 eV, it fell short of all 14 measured coefficients, typically by a third. Our checks add no k-points between the lines that a note describes, so a value can occasionally be off by several times what they show, above all where many bands cross near an edge, as in a supercell."}, "notes": ["Each mass is that of one parabolic band with as many electrons and the same conductivity or Seebeck coefficient.", "The values without an axis are for grains of all orientations side by side.", "While one sign of carrier conducts, the coefficient depends on how the relaxation time changes with energy, and not on its length. The second set of values has scattering in proportion to the density of states, which in doped crystals missed measurements by more, nearly always falling short, and sometimes had the wrong sign.", "Doping only moves the Fermi level in the static crystal's bands, which is crude at 10²¹ per cm³. Phonon drag and polarons are left out, and whether the crystal can be so doped or so heated isn't calculated.", "The remaining notes are on the crystal's structure and ground state.", "In a wide-gap oxide of Ti, V, Nb, Ta, Mo or W, the gap in r²SCAN is typically 0 to 15% below the measured edge of absorption, by our tests."], "caution": "Some of these results are doubtful; see the notes after them.", "values": {"net_doping_per_cm3": [1e+18, 1e+19, 1e+20, 1e+21], "seebeck_coefficient_microvolt_per_K": {"300 K": [-683, -485, -290, -117], "600 K": [-766, -568, -370, -179], "900 K": [-806, -608, -410, -214]}, "seebeck_coefficient_with_scattering_by_density_of_states_microvolt_per_K": {"300 K": [-635, -437, -242, -81], "600 K": [-724, -526, -329, -146], "900 K": [-771, -573, -375, -183]}, "seebeck_coefficient_by_axis_microvolt_per_K": {"a": {"300 K": [-685, -487, -292, -124], "600 K": [-778, -580, -382, -193], "900 K": [-820, -622, -424, -228]}, "c": {"300 K": [-682, -484, -288, -111], "600 K": [-756, -557, -359, -166], "900 K": [-793, -594, -396, -200]}}, "conductivity_over_relaxation_time_1e18_per_ohm_m_s": {"300 K": [0.016, 0.16, 1.5, 14], "600 K": [0.013, 0.13, 1.3, 12], "900 K": [0.011, 0.11, 1.1, 11]}, "conductivity_over_relaxation_time_by_axis_1e18_per_ohm_m_s": {"a": {"300 K": [0.01, 0.1, 1.0, 9.3], "600 K": [0.0093, 0.093, 0.93, 8.9], "900 K": [0.0086, 0.086, 0.86, 8.3]}, "c": {"300 K": [0.026, 0.26, 2.6, 23], "600 K": [0.021, 0.21, 2.1, 19], "900 K": [0.017, 0.17, 1.7, 16]}}, "fermi_level_above_the_conduction_band_bottom_eV": {"300 K": [-0.15, -0.08, -0.02, 0.06], "600 K": [-0.34, -0.23, -0.1, 0.04], "900 K": [-0.56, -0.39, -0.21, -0.01]}, "conductivity_mass_in_electron_masses": {"300 K": [1.8, 1.8, 1.8, 2.0], "600 K": [2.1, 2.1, 2.2, 2.3], "900 K": [2.5, 2.5, 2.5, 2.6]}, "seebeck_mass_in_electron_masses": {"300 K": [4.4, 4.4, 4.4, 4.4], "600 K": [4.1, 4.1, 4.1, 4.0], "900 K": [3.8, 3.8, 3.7, 3.6]}, "highest_power_factor_over_relaxation_time_1e10_W_per_m_K2_s": {"300 K": 20, "600 K": 39, "900 K": 50}, "doping_at_that_power_factor_per_cm3": {"300 K": 6e+20, "600 K": 1e+21, "900 K": 1e+21}, "seebeck_coefficient_at_that_power_factor_microvolt_per_K": {"300 K": -150, "600 K": -179, "900 K": -214}, "gap_of_these_bands_eV": 4.9}, "structure": {"cell": {"a": 4.799, "c": 9.518}, "sites": [["Sc", "2a", 0, 0, 0], ["Zr", "2a", 0, 0, 0.333], ["Ta", "2a", 0, 0, 0.6671], ["O", "4c", 0.1907, 0.1907, 0.5089], ["O", "4c", 0.1918, 0.1918, 0.8252], ["O", "4c", 0.205, 0.205, 0.1688]], "relaxed_in": "r²SCAN", "starting_structure": "a calculated one from the Alexandria database"}, "ground_state": {"method": "r²SCAN", "program": "dft", "energy_above_hull_meV_per_atom": 37, "magnetic_order": "none"}, "notes_on_the_results": {"notes": ["The bands are r²SCAN's, corrected by a fit to HSE06's own levels at 36 k-points. Near the edges the fit misses a point that is left out of it by about 2 meV, on average.", "The bands have a gap of 4.90 eV, against a gap of 3.80 eV in r²SCAN with spin–orbit coupling.", "Within 0.3 eV of their bottom, the conduction bands have minima at a point near k = (0.26, 0.05, 0) (one valley, in one spin–orbit branch), at a point near k = (0.26, 0, 0) (4 valleys, in one spin–orbit branch, 0.02 eV higher), at R (2 valleys, 0.06 eV higher), at R (2 valleys, 0.15 eV higher) and further off at other points. Here k is in the reciprocal axes of the conventional cell. Valleys with a barrier of under 15 meV between them count as one. Where the coupling parts the spins, a valley that is named for a point may lie beside it. Where two bands cross, the interpolation can make the crossing look like a valley.", "The sums count the calculated bands' states within 1.2 eV of the band edges, with BoltzTraP2's limit on the Fermi function's argument (fd._FD_XMAX) set to 60. For the second set, our script finds the mean squared velocity at each energy in bins of 0.005 meV, on up to eight randomly shifted k-meshes.", "BoltzTraP2 interpolated the bands from 347 k-points that symmetry leaves distinct, and misses further points near the edges by about 1 meV. The crystal's lattice planes lie up to 9.5 Å apart, so each k-point near a band edge was put on a line of 12 across the zone, at right angles to those planes. As a check, the sums were repeated with lines of half as many, and with a Fourier series that is smoother from one line to the next, each time with other random shifts. That changes the given tables of Seebeck coefficients and conductivities by 1% or less, with a coefficient's size taken as at least 86 μV/K and at most 500.", "The highest power factor is sought among the dopings of 10¹⁷ to 10²¹ per cm³ that give the coefficient the carriers' own sign, and leave the Fermi level within 0.5 eV of the gap. At 600 and 900 K it is still rising at one of those limits."]}, "run_times": {"this_property": ["r²SCAN+SOC single point with band energies, 6 runs (18 atoms, 75 k-points): from 6 s (bands at 4 k-points) to 65 s (bands at 65 k-points) on 16 vCPUs, summing to 2.4 min.", "Gaussian-process model of a hybrid's correction to the bands, 3 runs: 1 to 2 s each on 4 vCPUs (AMD EPYC), summing to 5 s.", "HSE06+SOC single point with band energies, 2 runs (18 atoms, 18 k-points, light settings): 2.0 min (bands at 18 k-points) and 3.7 min (bands at 12 k-points) on 16 vCPUs.", "r²SCAN+SOC single point with band energies, 3 runs (18 atoms, 75 k-points): from 92 s (bands at 73 k-points) to 2.3 min (bands at 72 k-points) on 16 vCPUs (Intel Xeon), summing to 6.0 min.", "BoltzTraP2, band interpolation and Boltzmann transport, 3 runs (18 atoms, 32 bands): from 50 s to 84 s (both of those: 347 irreducible k-points) on 4 vCPUs (AMD EPYC), summing to 3.4 min.", "BoltzTraP2, band interpolation and search for valleys (18 atoms, 32 bands, 136 irreducible k-points): 4 s on 4 vCPUs (AMD EPYC).", "Together these used 4.0 vCPU-hours."]}}